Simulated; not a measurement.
{"formula": "CsH2BrF8", "space_group": "C2/m", "property": "electric field gradients and quadrupole couplings", "method": {"name": "r²SCAN", "program": "dft", "known_error": "In our tests on 74 crystals, 83 quadrupole couplings of various elements lay typically 10% from the measured ones, and within 25% four times in five, though small ones can be far off."}, "notes": ["The gradients are for atoms at rest. Vzz is the tensor's principal value of largest size. A coupling is the size of eQVzz/h, for the isotope's tabulated quadrupole moment Q (Stone, IAEA, INDC(NDS)-0833, 2021). A site's number counts its element's sites in the structure's order.", "Our tests had no ²H.", "The remaining notes are on the crystal's structure and ground state.", "The gap of a halide in r²SCAN is typically 25 to 35% too narrow, by our tests."], "structure": {"cell": {"a": 8.936, "b": 5.573, "c": 8.315, "beta": 103.93}, "sites": [["Cs", "2a", 0, 0, 0], ["H", "4i", 0.2964, 0, 0.7515], ["Br", "2c", 0, 0, 0.5], ["F", "4i", 0.2194, 0, 0.5547], ["F", "4i", 0.3219, 0, 0.8694], ["F", "8j", 0.0043, 0.2337, 0.6626]], "relaxed_in": "r²SCAN", "starting_structure": "a calculated one from the Alexandria database"}, "values": {"sites": {"Cs": {"Vzz_1e21_V_per_m2": 6.79, "asymmetry": 0.73, "isotope": "133Cs", "quadrupole_coupling_size_MHz": 0.563, "highest_NQR_line_MHz": 0.114}, "H": {"Vzz_1e21_V_per_m2": 3.59, "asymmetry": 0.0, "isotope": "2H", "quadrupole_coupling_size_MHz": 0.248, "highest_NQR_line_MHz": 0.186}, "Br": {"Vzz_1e21_V_per_m2": 2.01, "asymmetry": 0.08, "Vzz_axis": "towards a neighbouring F", "isotope": "79Br", "quadrupole_coupling_size_MHz": 15.0, "highest_NQR_line_MHz": 7.49}, "F1": {"Vzz_1e21_V_per_m2": 19.5, "asymmetry": 0.23}, "F2": {"Vzz_1e21_V_per_m2": 21.7, "asymmetry": 0.02}, "F3": {"Vzz_1e21_V_per_m2": 20.2, "asymmetry": 0.03}}}, "ground_state": {"method": "r²SCAN", "program": "dft", "energy_above_hull_meV_per_atom": 32, "magnetic_order": "none"}, "notes_on_the_results": {"notes": ["By Löwdin's projections, Br's p orbital along the axis of Vzz holds 0.92 electrons, and the two across it 0.91 each on average. These counts move charge from anions to cations, so they compare only between sites with like neighbours, and to about 0.03 electron. In our tests an imbalance of under 0.2 electron followed the gradient poorly."]}, "run_times": {"this_property": ["r²SCAN single point with electric field gradients (12 atoms, 196 k-points): 17 s on 4 vCPUs (Intel Xeon).", "r²SCAN single point (12 atoms, 196 k-points): 29 s on 4 vCPUs (Intel Xeon).", "Together these used 3.1 vCPU-minutes."]}}